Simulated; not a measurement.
{"material": "amorphous SiO₂/largely crystalline HfO₂ with an oxide layer of 75% Sc and 25% P", "family": "dipole layers between amorphous silica and largely crystalline hafnia", "design": {"dopant": "P", "codopant": "Sc", "share": 75}, "added_cations_1e14_per_cm2": {"P": 1.81, "Sc": 5.44}, "method": "Learned potentials made this structure. NEP89 quenched the two films, and PET-MAD relaxed them, and then, with every mass set to 25 u, melted the middle of the stack at 5000 K, held it at 3200 K for 4.5 ps, cooled it to 1400 K in 9 ps and then to 100 K, and relaxed it. r²SCAN at 500 eV (PAW, Γ point, dipole correction) then relaxed it for up to 12 steps, towards 0.12 eV/Å. Atoms tagged 0 stayed where the potentials put them, and those tagged 2 moved as one body. The undoped stacks' and crystalline oxides' values were calculated beforehand in the DFT code, with the same PAW files. A threshold shift is the vacuum step of a blank, which is the same stack with a layer of HfO₂, less this stack's. In trials with P alone, no chain of bonds joined the silica to the hafnia in 3 of 16 cells. The shift of such a cell is that of two separate faces with the oxide between them, and not of a bonded gate stack.", "check_against_measurements": "This method missed its check: for six elements, differences between mean shifts were 0.32 V off, where 0.25 was allowed and predicting no change gives 0.44. That supports a large change's direction, and not its size. The other quantities are unchecked. No measured shift was compared for P. Measured with Sc alone, in other stacks: −0.05 V for a whole film of its oxide, with fixed charge taken out (Adachi et al., ECS Transactions 11(4), 157, 2007).", "limits": "There is no silicon channel, gate metal or fixed charge, and the layer was put at the interface by hand. The potentials have no explicit long-range electrostatics. PET-MAD's energies favour large dipoles more than r²SCAN's do, so it probably exaggerates differences between layers. The slab's free faces can set its gap. The melt's height is fixed by an assumed volume for each oxide, which the added thickness mostly repeats.", "note": "This is one small glass. Its step scatters from glass to glass by 0.6 to 1.2 V, depending on the layer, so only the mean of many is a prediction. A state's shares are as the DFT code divides it among the atoms, and another division would give other shares.", "zero_of_the_shifts": "The blank only adds HfO₂ to HfO₂, which should shift nothing, yet its vacuum step lies 0.26 ± 0.05 V from that of the stack with no layer, for an unknown cause. So the zero of these shifts is unsure by about that much, and those from the blank were mostly more negative than the measured ones. This layer's mean shift is negative from the blank and positive from the stack with no layer, so the calculation doesn't show which way it moves a threshold.", "threshold_shift_of_all_cells_V": {"mean": -0.219, "standard_error": 0.077, "cells": 128, "mean_from_the_stack_with_no_layer": 0.046}, "r2SCAN": {"vacuum_step_hafnia_less_silica_eV": -0.347, "slab_gap_eV": 3.28, "highest_filled_state_shares": {"O": 0.96, "Si": 0.0, "Hf": 0.04, "Sc": 0.0, "P": 0.0}, "lowest_empty_state_shares": {"O": 0.33, "Si": 0.03, "Hf": 0.38, "Sc": 0.25, "P": 0.01}, "threshold_shift_V": -1.068, "largest_force_left_eV_per_angstrom": 0.266, "dopants": {"P": {"effective_coordination_number": 3.94, "oxygen_bond_angstrom": 1.534, "share_of_its_oxygens_on_Si": 0.25, "share_of_its_oxygens_on_Hf": 0.38}, "Sc": {"effective_coordination_number": 4.36, "oxygen_bond_angstrom": 2.066, "share_of_its_oxygens_on_Si": 0.36, "share_of_its_oxygens_on_Hf": 0.68}}, "Si_O_Si_bridges": 40, "oxygens_on_one_Si": 16, "O_O_bonds": 0}, "structure_from_the_learned_potentials": {"cell_angstrom": [10.5, 10.5, 29.0], "elements": "O O O O O Si Si O Si Si Si O Si Si O O O Si O Si Si O O Si Si Si O O O O O Si O O O O O O O O Si O O O Si O O O O O O O O Si O O O Si Si O Si Si Si O Si O Si O O O O O Hf O O O Hf O Hf O O O O O O O Hf O O O Hf Hf O O O O Hf O O O O O O Hf Hf O Hf O Hf O O Hf O O Hf Hf O O Hf O Hf O Hf O Hf O Hf O O Hf O Hf O O Hf O O O O O O O Hf Hf Sc O O Sc O O P O P Sc O Sc O O Sc O O O O O O Sc", "tags": "1010110000001111001011010011000100110011101000010101110010110100101101102112222212121122122122212121111111122221112221122112111222121212212112111111111111111111111111", "positions_angstrom": [[0.303, 8.788, 11.514], [6.463, 9.793, 5.212], [7.335, 4.148, 12.668], [7.145, 3.904, 5.593], [8.396, 0.497, 11.593], [9.26, 0.804, 8.915], [5.062, 9.721, 6.05], [4.737, 3.018, 6.136], [2.286, 0.317, 6.13], [1.471, 7.931, 7.399], [6.609, 5.971, 8.485], [3.157, 4.156, 7.866], [2.877, 6.357, 11.329], [8.517, 4.962, 13.405], [1.19, 8.13, 9.0], [1.41, 6.297, 12.121], [5.326, 6.929, 8.111], [5.747, 4.28, 6.328], [3.645, 7.747, 10.991], [3.699, 2.698, 7.326], [10.454, 8.536, 9.947], [5.452, 3.204, 11.018], [3.79, 0.089, 5.494], [6.032, 3.158, 12.592], [8.681, 3.822, 6.161], [6.807, 9.943, 8.479], [9.801, 9.932, 9.544], [6.384, 9.493, 12.431], [4.597, 8.189, 5.94], [6.177, 4.528, 7.879], [0.676, 4.201, 8.505], [4.817, 1.928, 10.187], [8.748, 3.639, 7.781], [8.982, 10.395, 5.273], [9.816, 4.051, 13.741], [6.985, 6.116, 10.102], [1.889, 9.407, 6.842], [8.011, 6.479, 7.765], [9.771, 2.151, 9.664], [7.648, 0.814, 8.794], [2.143, 4.354, 9.121], [4.516, 2.015, 8.545], [3.897, 5.467, 12.192], [9.978, 0.842, 7.489], [9.97, 1.032, 5.873], [5.452, 10.163, 7.589], [8.366, 7.775, 5.45], [2.071, 3.124, 10.198], [2.732, 6.909, 7.147], [1.08, 1.195, 11.538], [0.962, 0.732, 5.266], [6.427, 1.615, 12.873], [5.812, 0.695, 10.526], [6.477, 8.953, 16.517], [9.45, 2.54, 5.514], [2.49, 1.681, 7.003], [6.332, 7.089, 12.819], [7.912, 9.303, 5.791], [7.129, 8.377, 13.444], [6.578, 8.915, 9.691], [9.066, 6.73, 6.505], [8.606, 6.037, 10.557], [4.341, 6.862, 6.801], [4.889, 5.607, 5.896], [6.826, 0.467, 11.811], [9.337, 5.275, 5.823], [9.756, 3.624, 9.015], [8.747, 8.535, 13.315], [0.046, 7.358, 6.835], [2.539, 5.688, 9.867], [9.387, 7.303, 9.978], [7.828, 9.237, 7.425], [9.604, 9.421, 22.248], [5.845, 5.308, 15.689], [7.603, 3.161, 19.1], [0.217, 0.671, 21.968], [6.936, 7.67, 23.339], [5.784, 2.421, 23.778], [4.345, 2.419, 22.258], [2.976, 9.412, 23.721], [1.026, 3.65, 18.783], [0.532, 5.921, 23.784], [9.642, 1.969, 17.318], [5.785, 5.924, 23.778], [9.804, 2.363, 20.156], [6.355, 5.818, 18.344], [6.937, 4.171, 23.344], [2.975, 5.916, 23.732], [3.415, 3.993, 17.738], [0.218, 4.169, 21.971], [9.602, 2.421, 22.251], [7.486, 5.975, 16.593], [2.939, 0.669, 21.773], [5.465, 4.169, 21.962], [2.976, 2.411, 23.737], [2.021, 6.143, 19.44], [9.603, 5.921, 22.247], [0.97, 3.406, 15.649], [0.533, 2.418, 23.788], [8.954, 6.063, 12.178], [1.12, 6.676, 14.703], [3.418, 8.664, 19.154], [9.159, 4.616, 10.129], [1.94, 2.61, 17.182], [10.5, 7.464, 13.008], [6.339, 8.626, 19.685], [8.185, 8.785, 19.18], [5.466, 7.667, 21.953], [4.348, 5.917, 22.258], [2.942, 7.657, 21.772], [8.224, 2.425, 23.716], [4.998, 7.416, 18.978], [1.585, 0.781, 18.109], [9.735, 5.978, 20.017], [1.685, 7.666, 23.357], [1.683, 4.166, 23.364], [8.192, 4.171, 21.759], [3.395, 1.991, 16.014], [2.733, 4.38, 19.667], [8.192, 0.675, 21.759], [6.933, 0.672, 23.341], [7.708, 2.519, 15.61], [2.248, 9.399, 17.793], [8.224, 9.422, 23.709], [9.499, 4.133, 19.139], [4.318, 2.887, 20.048], [5.774, 3.962, 19.19], [2.94, 4.159, 21.78], [0.534, 9.419, 23.785], [4.349, 9.417, 22.25], [8.299, 5.938, 14.66], [1.685, 0.667, 23.359], [8.898, 4.862, 17.355], [0.22, 7.672, 21.963], [4.609, 3.55, 15.86], [5.785, 9.421, 23.771], [8.224, 5.925, 23.711], [9.854, 9.304, 20.174], [8.194, 7.669, 21.756], [5.774, 2.924, 17.449], [4.505, 5.646, 20.024], [5.463, 0.671, 21.956], [9.635, 2.527, 15.254], [7.485, 1.733, 17.417], [1.639, 4.55, 14.056], [7.783, 8.058, 17.221], [6.63, 8.557, 14.954], [4.756, 5.873, 13.926], [2.192, 3.101, 12.703], [5.205, 8.14, 17.093], [2.158, 7.895, 14.675], [10.007, 0.971, 14.211], [2.168, 2.23, 11.474], [0.75, 7.43, 19.9], [8.298, 0.141, 18.645], [10.175, 0.769, 19.173], [1.301, 8.864, 13.811], [3.506, 1.491, 11.126], [10.106, 0.16, 12.473], [5.1, 3.613, 13.805], [0.635, 8.525, 18.22], [2.407, 8.544, 16.02], [6.546, 0.02, 16.764], [3.486, 7.505, 14.079], [3.269, 4.875, 15.031], [5.574, 7.91, 11.026]]}, "structure_after_r2SCAN": {"cell_angstrom": [10.5, 10.5, 29.0], "elements": "O O O O O Si Si O Si Si Si O Si Si O O O Si O Si Si O O Si Si Si O O O O O Si O O O O O O O O Si O O O Si O O O O O O O O Si O O O Si Si O Si Si Si O Si O Si O O O O O Hf O O O Hf O Hf O O O O O O O Hf O O O Hf Hf O O O O Hf O O O O O O Hf Hf O Hf O Hf O O Hf O O Hf Hf O O Hf O Hf O Hf O Hf O Hf O O Hf O Hf O O Hf O O O O O O O Hf Hf Sc O O Sc O O P O P Sc O Sc O O Sc O O O O O O Sc", "tags": "1010110000001111001011010011000100110011101000010101110010110100101101102112222212121122122122212121111111122221112221122112111222121212212112111111111111111111111111", "positions_angstrom": [[0.266, 8.665, 11.47], [6.463, 9.793, 5.212], [7.361, 4.488, 12.574], [7.145, 3.904, 5.593], [8.503, 0.584, 11.541], [9.28, 0.832, 8.932], [5.062, 9.721, 6.05], [4.737, 3.018, 6.136], [2.286, 0.317, 6.13], [1.471, 7.931, 7.399], [6.609, 5.971, 8.485], [3.157, 4.156, 7.866], [2.904, 6.579, 11.23], [8.628, 5.205, 13.254], [1.211, 8.145, 8.985], [1.59, 6.37, 12.246], [5.326, 6.929, 8.111], [5.747, 4.28, 6.328], [3.45, 8.041, 10.789], [3.699, 2.698, 7.326], [10.455, 8.551, 9.901], [5.51, 3.379, 10.896], [3.79, 0.089, 5.494], [6.119, 3.42, 12.455], [8.681, 3.822, 6.161], [6.807, 9.943, 8.479], [9.898, 10.003, 9.57], [6.431, 9.787, 12.536], [4.597, 8.189, 5.94], [6.177, 4.528, 7.879], [0.676, 4.201, 8.505], [4.89, 2.03, 10.17], [8.748, 3.639, 7.781], [8.982, 10.395, 5.273], [9.878, 4.222, 13.517], [7.001, 6.137, 10.073], [1.889, 9.407, 6.842], [8.011, 6.479, 7.765], [9.776, 2.19, 9.669], [7.673, 0.807, 8.77], [2.143, 4.374, 9.116], [4.516, 2.015, 8.545], [4.28, 5.986, 11.856], [9.978, 0.842, 7.489], [9.97, 1.032, 5.873], [5.452, 10.163, 7.589], [8.366, 7.775, 5.45], [2.134, 3.098, 10.128], [2.732, 6.909, 7.147], [1.206, 1.261, 11.6], [0.962, 0.732, 5.266], [6.629, 1.925, 12.773], [5.919, 0.846, 10.53], [6.563, 9.308, 16.431], [9.45, 2.54, 5.514], [2.49, 1.681, 7.003], [6.468, 7.353, 12.754], [7.912, 9.303, 5.791], [7.244, 8.636, 13.394], [6.515, 8.958, 9.716], [9.066, 6.73, 6.505], [8.63, 6.147, 10.43], [4.341, 6.862, 6.801], [4.889, 5.607, 5.896], [6.943, 0.67, 11.806], [9.337, 5.275, 5.823], [9.752, 3.655, 9.018], [8.86, 8.829, 13.272], [0.046, 7.358, 6.835], [2.487, 5.708, 9.896], [9.342, 7.388, 9.738], [7.828, 9.237, 7.425], [9.929, 9.872, 21.914], [6.081, 5.637, 15.392], [7.829, 3.583, 18.881], [0.541, 1.122, 21.635], [7.26, 8.122, 23.005], [6.109, 2.872, 23.444], [4.669, 2.87, 21.925], [3.301, 9.864, 23.387], [1.235, 4.29, 18.516], [0.856, 6.372, 23.45], [9.705, 2.239, 17.088], [6.109, 6.375, 23.444], [10.107, 2.805, 19.827], [6.445, 6.225, 18.032], [7.261, 4.623, 23.01], [3.299, 6.367, 23.398], [3.606, 4.48, 17.448], [0.542, 4.62, 21.638], [9.926, 2.872, 21.917], [7.62, 6.438, 16.399], [3.264, 1.12, 21.439], [5.789, 4.62, 21.628], [3.3, 2.863, 23.403], [2.617, 6.859, 18.891], [9.927, 6.372, 21.913], [1.028, 3.692, 15.452], [0.857, 2.87, 23.454], [9.062, 6.285, 12.013], [1.266, 7.089, 14.757], [3.502, 9.406, 18.945], [9.18, 4.69, 10.1], [2.087, 3.102, 16.999], [10.488, 7.55, 13.122], [6.214, 9.09, 19.432], [8.131, 9.22, 19.183], [5.79, 8.118, 21.619], [4.672, 6.368, 21.924], [3.266, 8.108, 21.439], [8.548, 2.876, 23.382], [4.794, 7.883, 18.754], [1.68, 1.355, 17.939], [10.144, 6.452, 19.721], [2.009, 8.118, 23.024], [2.007, 4.617, 23.03], [8.517, 4.622, 21.425], [3.548, 2.341, 15.904], [2.995, 4.937, 19.348], [8.516, 1.126, 21.425], [7.258, 1.123, 23.008], [7.801, 2.861, 15.402], [2.515, 10.095, 17.451], [8.548, 9.873, 23.375], [9.704, 4.598, 18.943], [4.504, 3.382, 19.713], [6.045, 4.438, 19.0], [3.264, 4.61, 21.446], [0.858, 9.87, 23.451], [4.674, 9.868, 21.916], [8.69, 6.321, 14.44], [2.009, 1.118, 23.026], [9.027, 5.348, 17.178], [0.545, 8.123, 21.63], [4.79, 3.875, 15.698], [6.109, 9.872, 23.438], [8.549, 6.376, 23.377], [10.045, 9.683, 19.826], [8.519, 8.12, 21.423], [5.94, 3.32, 17.288], [4.782, 6.078, 19.813], [5.787, 1.122, 21.623], [9.722, 2.733, 15.05], [7.584, 2.094, 17.236], [1.762, 4.785, 13.891], [7.84, 8.489, 17.242], [6.852, 8.626, 14.965], [4.879, 6.194, 13.78], [2.313, 3.294, 12.605], [5.196, 8.579, 16.907], [2.272, 8.3, 14.5], [10.06, 1.11, 14.121], [2.268, 2.307, 11.465], [1.093, 7.986, 19.486], [8.279, 0.549, 18.549], [10.26, 1.125, 18.885], [1.311, 9.127, 13.59], [3.631, 1.598, 11.177], [10.208, 0.154, 12.46], [5.136, 3.87, 13.623], [0.965, 9.118, 17.863], [2.628, 9.158, 15.687], [6.64, 0.389, 16.494], [3.56, 7.828, 13.861], [3.399, 5.191, 14.816], [5.405, 7.972, 11.028]]}, "run_times": ["melt and quench of 2 cells with the learned potential PET-MAD, 64 runs (166 atoms): 2,189 to 5,757 s each on 4 vCPUs (AMD EPYC, Intel Xeon).", "r²SCAN relaxation, 128 runs (166 atoms): 149 to 872 s each on 16 vCPUs (AMD EPYC, Intel Xeon).", "HSE06 single point, 4 runs (166 atoms): 520 to 951 s each on 16 vCPUs (AMD EPYC, Intel Xeon)."]}